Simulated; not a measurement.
{"formula": "TlYOSe", "space_group": "P4/nmm", "property": "relaxed structure and formation energy", "method": {"name": "r²SCAN+rVV10", "program": "our DFT code", "known_error": "On layered crystals in our tests, it missed measured formation enthalpies by 0.08 eV per atom and volumes by 1.9% on average. Its competing phases and elements may have used any of our builds. Put on one zero, their energies agreed within 0.13 meV per atom in nine of ten, but about one magnetic run in fifty ended in another state."}, "notes": ["The values with spin–orbit coupling rest on a further run, with no atom moved. All the others leave it out. In our tests on six compounds, our DFT code and VASP differed by 0.01 eV per atom on average in the coupling's effect on the formation energy.", "The hull is built from a list of measured and predicted phases of these elements, in the same method. Most of those were relaxed by a learned potential and then loosely by DFT, which in a few left the potential's cell as it was.", "In our tests the cohesive energies of 22 transition metals missed by 0.4 eV per atom on average, and a compound carries its elements' errors in proportion.", "Without spin–orbit coupling, which lowers free atoms of Tl, Pb, Bi and Po, the cohesive energy is too high.", "Our list of phases has no other structure of this formula, so none was compared.", "Without spin–orbit coupling, a narrow gap in r²SCAN+rVV10 of a compound of Sb, Te, Hg or Tl can be too wide as well as too narrow.", "With spin–orbit coupling a gap in r²SCAN+rVV10 is usually too narrow, so it needn't be nearer the real one than the gap without."], "values": {"formation_energy_eV_per_atom": -2.279, "energy_above_hull_meV_per_atom": 48, "cohesive_energy_eV_per_atom": 5.34, "band_gap_eV": 1.03, "gap_is_direct": false, "least_direct_gap_eV": 1.41, "density_g_per_cm3": 7.37, "volume_Å3_per_atom": 21.86, "magnetic_order": "none", "formation_energy_with_spin_orbit_eV_per_atom": -2.251, "band_gap_with_spin_orbit_eV": 0.8, "least_direct_gap_with_spin_orbit_eV": 1.27, "dimensions_of_bonding": 2, "is_polar": false, "nearest_neighbours_Å": {"Y–O": 2.21, "Tl–Se": 3.19}, "neighbours": {"Tl": "4 Se at 3.19 Å and 1 Y at 3.55 Å [TlSe₄, all to one side, with angles of 73 and 115°]", "Y": "4 O at 2.21 Å, 4 Se at 3.26 Å, 4 Y at 3.51 Å and 1 Tl at 3.55 Å [YO₄Se₄ square antiprism]", "O": "4 Y at 2.21 Å", "Se": "4 Tl at 3.19 Å and 4 Y at 3.26 Å"}, "shortest_distances_of_other_pairs_Å": {"Tl–Tl": 3.81}, "lowest_mixture_of_other_formulas": [{"formula": "Y2O2Se", "space_group": "P-3m1", "share_of_atoms": 0.625, "formation_energy_eV_per_atom": -3.469, "structure_is_from": "the Materials Project"}, {"formula": "Tl2Se", "space_group": "P3", "share_of_atoms": 0.375, "formation_energy_eV_per_atom": -0.424, "structure_is_by_analogy": true}], "energy_above_that_mixture_meV_per_atom": 48}, "structure": {"origin_choice": 2, "cell": {"a": 3.812, "c": 12.034}, "sites": [["Tl", "2c", 0.25, 0.25, 0.3883], ["Y", "2c", 0.25, 0.25, 0.0935], ["O", "2a", 0.75, 0.25, 0], ["Se", "2c", 0.25, 0.25, 0.754]], "relaxed_in": "r²SCAN+rVV10", "before_relaxation": {"source": "a calculated one from the Open Quantum Materials Database", "space_group": "C2", "cell": {"a": 5.604, "b": 5.597, "c": 12.418, "beta": 100.56}, "sites": [["Tl", "4c", 0.2305, 0, 0.3883], ["Y", "4c", 0.2095, 0.3301, 0.9111], ["O", "2a", 0, 0.0826, 0], ["O", "2a", 0, 0.5861, 0], ["Se", "4c", 0.1895, 0.5003, 0.2638]]}}, "notes_on_the_results": {"notes": ["DFT reaches this structure both by itself and after a learned potential has taken the relaxation's first steps. No distortion of lower symmetry was looked for, except any that an order of spins or orbitals brings, so the crystal may be unstable against one.", "The crystal's relaxation began in space group C2 with 8 atoms in the primitive cell, and ended within 0.03 Å of the higher symmetry of space group P4/nmm.", "Through its 4 Se, Tl shares a face with 1 Y, edges with 4 Tl and 4 Y, and corners with 4 Tl (Tl–Se–Tl 115°) and 4 Y. Through its 4 O and 4 Se, Y shares faces with 1 Tl and 4 Y, edges with 4 Tl and 4 Y, and corners with 4 Tl and 4 Y.", "The strongest bonds, judged by their lengths, form layers, and the shortest contact between those is Tl–Tl at 3.81 Å.", "The formation energy is relative to hcp Tl, hcp Y (ferromagnetic in r²SCAN+rVV10, unlike the real metal; the moments lower that metal by about 40 meV per Y atom), O₂ molecules and trigonal Se.", "No moments survive from a start with parallel spins.", "The band gap is indirect, from a point near k = (0.1, 0.1, 0.5) to a point near k = (0.4, 0.4, 0). The least direct gap lies at Γ. Here k is in the reciprocal axes of the conventional cell."]}, "run_times": {"relaxation_and_ground_state": ["The learned potential PET-MAD, first guess at the structure, which DFT may not use (8 atoms): 21 s on 4 vCPUs (AMD EPYC).", "Our DFT code, r²SCAN+rVV10 single point, 3 runs (8 atoms): from 4 s (32 k-points) to 19 s (48 k-points, spin-polarised) on 4 vCPUs, summing to 41 s.", "Our DFT code, r²SCAN+rVV10 relaxation, 5 runs (8 atoms): from 6 s (32 k-points, 2 steps) to 15 s (48 k-points, 8 steps) on 4 vCPUs (AMD EPYC), summing to 52 s.", "Our DFT code, r²SCAN+rVV10 relaxation (8 atoms, 200 k-points, 4 steps): 24 s on 16 vCPUs (Intel Xeon).", "Our DFT code, r²SCAN+rVV10 single point with band energies, 2 runs (8 atoms, 50 k-points): 9 s (bands at 88 k-points) and 11 s (bands at 57 k-points) on 4 vCPUs (AMD EPYC).", "Our DFT code, r²SCAN+rVV10+SOC single point with band energies, 2 runs (8 atoms, 32 k-points): 12 s (bands at 14 k-points) and 21 s (with a search for the band edges over many further k-points) on 16 vCPUs (Intel Xeon).", "Together these used 24 vCPU-minutes."]}}